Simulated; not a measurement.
{"formula": "Rb2Te2", "space_group": "Pbam", "property": "Bader charges", "method": {"name": "r²SCAN+rVV10, with Bader's analysis of the density", "program": "our DFT code", "known_error": "In our tests on over 100 crystals, our DFT code's and VASP's mean charges of an element differed by 0.01 e in the median, and by about 0.3 e at most, in perchlorates, where our DFT code's match a calculation with all the electrons."}, "notes": ["A Bader charge is not an oxidation state: in a salt it's usually smaller, and in an alloy it also counts how the atoms share the space.", "Our own script averages the atoms' charges, and gives any maximum of the density on a bond between two like atoms of a non-metal or metalloid to those atoms.", "The values leave out spin–orbit coupling.", "The remaining notes are on the crystal's structure and ground state.", "Without spin–orbit coupling, a narrow gap in r²SCAN+rVV10 of a compound of Sb, Te, Hg or Tl can be too wide as well as too narrow."], "caution": "The crystal's structure or ground state is in some doubt; see the notes after the results.", "values": {"mean_charges_e": {"Rb": 0.77, "Te": -0.77}, "mean_basin_volumes_Å3": {"Rb": 27.9, "Te": 49.3}}, "structure": {"cell": {"a": 5.774, "b": 11.036, "c": 4.845}, "sites": [["Rb", "4g", 0.1679, 0.1344, 0], ["Te", "4h", 0.1432, 0.3959, 0.5]], "relaxed_in": "r²SCAN+rVV10", "starting_structure": "a calculated one from the Materials Project"}, "ground_state": {"method": "r²SCAN+rVV10", "program": "our DFT code", "energy_above_hull_meV_per_atom": 0, "magnetic_order": "none"}, "notes_on_the_results": {"notes": ["The remaining notes are on the crystal's structure and ground state.", "Only estimates put some other structures of this formula higher, so one may still be lower. They rest on stored DFT results in our DFT code's r²SCAN, shifted by a fit to the scale of our DFT code's r²SCAN+rVV10. Only the shift depends on structures that a learned potential relaxed."]}, "run_times": {"this_property": ["Our DFT code, r²SCAN+rVV10 single point with Bader charges (8 atoms, 120 k-points): 19 s on 4 vCPUs (AMD EPYC)."]}}